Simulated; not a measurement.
{"material": "amorphous SiO₂/largely crystalline HfO₂ with an oxide layer of 50% Lu and 50% Pm", "family": "dipole layers between amorphous silica and largely crystalline hafnia", "design": {"dopant": "Lu", "codopant": "Pm", "share": 50}, "added_cations_1e14_per_cm2": {"Lu": 3.63, "Pm": 3.63}, "method": "Learned potentials made this structure. NEP89 quenched the two films, and PET-MAD relaxed them, and then, with every mass set to 25 u, melted the middle of the stack at 5000 K, held it at 3200 K for 4.5 ps, cooled it to 1400 K in 9 ps and then to 100 K, and relaxed it. r²SCAN in our DFT code at 500 eV (PAW, Γ point, dipole correction) then relaxed it for up to 12 steps, towards 0.12 eV/Å. Atoms tagged 0 stayed where the potentials put them, and those tagged 2 moved as one body. The undoped stacks' and crystalline oxides' values were calculated beforehand in our DFT code, with the same PAW files. A threshold shift is the vacuum step of a blank, which is the same stack with a layer of HfO₂, less this stack's. The learned potential is poor for open 4f shells, so it melted La in place of Pm, and only the DFT relaxation tells the two apart. There Pm is trivalent, with its 4f electrons held in the core, so their levels are left out of the gap.", "check_against_measurements": "This method missed its check: for six elements, differences between mean shifts were 0.32 V off, where 0.25 was allowed and predicting no change gives 0.44. That supports a large change's direction, and not its size. The other quantities are unchecked. No measured shift was compared for Lu. No measured shift was compared for Pm.", "limits": "There is no silicon channel, gate metal or fixed charge, and the layer was put at the interface by hand. The potentials have no explicit long-range electrostatics. PET-MAD's energies favour large dipoles more than r²SCAN's do, so it probably exaggerates differences between layers. The slab's free faces can set its gap. The melt's height is fixed by an assumed volume for each oxide, which the added thickness mostly repeats.", "note": "This is one small glass. Its step scatters from glass to glass by 0.6 to 1.2 V, depending on the layer, so only the mean of many is a prediction. A state's shares are as our DFT code divides it among the atoms, and another division would give other shares.", "caution": "Some of these results are doubtful; see the notes after them.", "zero_of_the_shifts": "The blank only adds HfO₂ to HfO₂, which should shift nothing, yet its vacuum step lies 0.26 ± 0.05 V from that of the stack with no layer, for an unknown cause. So the zero of these shifts is unsure by about that much, and those from the blank were mostly more negative than the measured ones.", "threshold_shift_of_all_cells_V": {"mean": -0.48, "standard_error": 0.073, "cells": 127, "mean_from_the_stack_with_no_layer": -0.215}, "r2SCAN": {"vacuum_step_hafnia_less_silica_eV": -0.498, "slab_gap_eV": 3.933, "highest_filled_state_shares": {"O": 0.95, "Si": 0.0, "Hf": 0.04, "Pm": 0.0, "Lu": 0.0}, "lowest_empty_state_shares": {"O": 0.51, "Si": 0.07, "Hf": 0.15, "Pm": 0.25, "Lu": 0.03}, "threshold_shift_V": -1.162, "largest_force_left_eV_per_angstrom": 0.114, "dopants": {"Lu": {"effective_coordination_number": 5.57, "oxygen_bond_angstrom": 2.235, "share_of_its_oxygens_on_Si": 0.57, "share_of_its_oxygens_on_Hf": 0.57}, "Pm": {"effective_coordination_number": 4.95, "oxygen_bond_angstrom": 2.364, "share_of_its_oxygens_on_Si": 0.61, "share_of_its_oxygens_on_Hf": 0.61}}, "Si_O_Si_bridges": 38, "oxygens_on_one_Si": 20, "O_O_bonds": 0}, "structure_from_the_learned_potentials": {"cell_angstrom": [10.5, 10.5, 29.0], "elements": "O O O O O O Si O O O O Si O Si O O O O O O Si Si O O O Si O O Si Si O O Si O O O Si Si O O O Si O Si O Si O O O O O Si Si Si O O Si Si O Si O Si O Si O O O Si O O O Si O Hf Hf O O Hf O Hf Hf O O Hf O O Hf O O O O O Hf Hf Hf O O O O O O Hf O Hf O O O Hf O Hf O Hf Hf Hf O O Hf O O O O O O Hf O O O O O O O O Hf O O O Hf Hf O O Hf Hf O O O O Pm O Pm O Pm O Lu Lu Pm O O O O O O Lu O Lu", "tags": "01110010100100101010101110010100001011001011010001100111001001001101110112221122112222222111111122212222122211122111112121111222112112212122211111111111111111111111", "positions_angstrom": [[5.513, 0.102, 5.445], [9.345, 0.995, 9.798], [0.103, 8.358, 12.939], [9.879, 6.051, 12.052], [1.048, 9.253, 6.209], [4.401, 6.578, 8.334], [4.362, 3.617, 9.566], [0.268, 1.223, 5.404], [9.61, 2.767, 11.967], [9.171, 1.807, 7.39], [7.974, 6.078, 5.276], [5.887, 1.226, 11.067], [6.774, 4.021, 6.254], [9.333, 6.546, 8.018], [9.667, 0.124, 12.159], [2.059, 8.61, 8.523], [7.982, 7.77, 13.122], [5.366, 3.629, 8.336], [9.648, 6.4, 9.595], [2.837, 3.448, 8.896], [5.043, 7.731, 9.344], [8.251, 4.642, 6.055], [4.329, 4.81, 10.618], [7.093, 6.242, 15.518], [4.061, 9.916, 18.12], [6.03, 10.327, 8.46], [4.247, 4.987, 6.292], [6.08, 7.503, 10.543], [10.263, 1.562, 8.543], [2.185, 8.472, 10.101], [8.074, 7.434, 7.463], [4.642, 2.486, 6.037], [9.298, 1.867, 5.77], [9.106, 3.44, 5.333], [1.687, 10.415, 13.206], [2.879, 0.58, 5.944], [9.048, 1.416, 11.359], [0.294, 6.056, 10.684], [4.71, 0.629, 7.919], [7.489, 8.835, 5.349], [7.377, 1.544, 11.703], [4.408, 0.924, 6.329], [1.314, 9.62, 10.837], [1.257, 3.475, 15.087], [7.22, 0.104, 7.406], [4.421, 9.18, 15.001], [5.75, 8.758, 8.222], [9.016, 5.047, 7.444], [2.831, 7.26, 6.388], [2.3, 2.477, 11.422], [5.796, 4.747, 20.086], [1.318, 0.357, 6.325], [1.547, 7.996, 7.115], [1.696, 3.275, 10.102], [4.4, 2.842, 13.431], [1.168, 4.703, 10.72], [7.268, 7.373, 6.03], [4.265, 6.544, 6.712], [7.061, 10.083, 14.054], [5.257, 3.793, 6.723], [1.049, 0.831, 7.862], [6.313, 4.893, 14.981], [5.643, 7.14, 6.069], [7.098, 10.354, 5.794], [6.314, 0.031, 10.032], [1.516, 7.114, 10.696], [0.276, 7.023, 7.398], [0.552, 9.779, 12.291], [5.013, 2.348, 10.4], [0.403, 2.842, 9.266], [8.124, 0.929, 5.132], [9.512, 7.209, 13.207], [5.614, 8.906, 16.141], [0.417, 1.849, 23.437], [0.418, 7.104, 23.435], [5.67, 3.002, 23.859], [2.083, 4.16, 16.315], [9.252, 3.351, 18.739], [9.171, 8.254, 23.86], [9.168, 9.689, 22.331], [9.14, 8.705, 18.374], [0.526, 2.21, 18.445], [2.162, 8.252, 23.861], [7.417, 7.105, 23.44], [7.417, 0.6, 21.851], [3.917, 0.6, 21.849], [2.168, 4.438, 22.338], [5.668, 8.253, 23.868], [9.168, 5.811, 23.809], [5.596, 1.935, 19.601], [9.135, 1.929, 20.159], [0.236, 10.027, 18.027], [5.719, 8.661, 18.443], [2.084, 3.61, 18.344], [7.372, 0.869, 19.67], [7.307, 4.126, 13.893], [7.421, 3.326, 22.044], [3.918, 5.851, 21.853], [0.421, 5.842, 21.856], [1.44, 4.387, 13.741], [0.419, 3.317, 22.046], [3.917, 7.102, 23.44], [5.665, 0.562, 23.805], [2.166, 9.687, 22.33], [10.461, 7.21, 17.846], [0.418, 8.566, 22.037], [2.17, 5.809, 23.81], [5.669, 4.442, 22.334], [2.222, 7.002, 19.627], [4.012, 6.099, 19.691], [7.445, 7.406, 18.114], [5.667, 9.69, 22.336], [9.171, 4.44, 22.337], [7.277, 8.362, 15.09], [5.989, 3.66, 16.023], [9.152, 4.697, 20.256], [3.039, 1.402, 13.154], [3.872, 4.68, 18.155], [2.166, 2.999, 23.867], [5.023, 0.469, 12.215], [3.918, 3.325, 22.049], [4.422, 7.144, 17.904], [2.112, 4.467, 20.165], [4.002, 0.655, 19.693], [3.115, 1.875, 18.272], [9.166, 0.559, 23.804], [3.918, 8.573, 22.051], [0.417, 0.593, 21.852], [7.843, 4.846, 18.085], [7.39, 9.957, 18.225], [7.416, 5.852, 21.856], [7.677, 2.235, 18.11], [7.458, 6.129, 19.758], [9.168, 3.001, 23.864], [5.666, 5.811, 23.808], [9.194, 7.291, 19.992], [7.418, 1.856, 23.433], [0.42, 6.184, 19.662], [7.417, 8.574, 22.049], [2.166, 0.557, 23.802], [3.917, 1.852, 23.434], [0.271, 0.639, 19.748], [2.128, 10.4, 20.177], [9.158, 9.91, 20.146], [8.831, 8.419, 16.198], [10.148, 3.465, 15.355], [3.525, 4.851, 12.652], [9.698, 6.275, 14.508], [3.312, 6.272, 16.263], [4.164, 0.299, 14.758], [6.271, 1.742, 14.345], [3.801, 8.438, 10.278], [5.922, 3.565, 18.215], [9.083, 6.127, 16.627], [2.194, 0.083, 16.788], [1.942, 1.999, 14.826], [4.969, 8.323, 13.723], [5.674, 9.936, 20.178], [3.032, 8.606, 15.62], [0.247, 4.74, 18.166], [4.831, 5.476, 14.529], [6.219, 8.888, 12.153], [5.703, 7.299, 20.017], [9.488, 4.221, 13.467]]}, "structure_after_r2SCAN": {"cell_angstrom": [10.5, 10.5, 29.0], "elements": "O O O O O O Si O O O O Si O Si O O O O O O Si Si O O O Si O O Si Si O O Si O O O Si Si O O O Si O Si O Si O O O O O Si Si Si O O Si Si O Si O Si O Si O O O Si O O O Si O Hf Hf O O Hf O Hf Hf O O Hf O O Hf O O O O O Hf Hf Hf O O O O O O Hf O Hf O O O Hf O Hf O Hf Hf Hf O O Hf O O O O O O Hf O O O O O O O O Hf O O O Hf Hf O O Hf Hf O O O O Pm O Pm O Pm O Lu Lu Pm O O O O O O Lu O Lu", "tags": "01110010100100101010101110010100001011001011010001100111001001001101110112221122112222222111111122212222122211122111112121111222112112212122211111111111111111111111", "positions_angstrom": [[5.513, 0.102, 5.445], [9.341, 0.987, 9.781], [0.197, 8.418, 12.912], [9.907, 6.122, 12.003], [1.048, 9.253, 6.209], [4.401, 6.578, 8.334], [4.352, 3.658, 9.558], [0.268, 1.223, 5.404], [9.644, 2.81, 11.891], [9.171, 1.807, 7.39], [7.974, 6.078, 5.276], [5.899, 1.291, 11.044], [6.774, 4.021, 6.254], [9.333, 6.546, 8.018], [9.702, 0.172, 12.144], [2.059, 8.61, 8.523], [8.059, 7.903, 13.02], [5.366, 3.629, 8.336], [9.651, 6.44, 9.585], [2.837, 3.448, 8.896], [5.052, 7.729, 9.344], [8.251, 4.642, 6.055], [4.312, 4.882, 10.561], [7.136, 6.39, 15.338], [4.171, 10.204, 17.902], [6.03, 10.327, 8.46], [4.247, 4.987, 6.292], [6.106, 7.517, 10.522], [10.263, 1.562, 8.543], [2.209, 8.519, 10.102], [8.074, 7.434, 7.463], [4.642, 2.486, 6.037], [9.298, 1.867, 5.77], [9.106, 3.44, 5.333], [1.716, 10.526, 13.212], [2.879, 0.58, 5.944], [9.065, 1.447, 11.339], [0.324, 6.105, 10.648], [4.71, 0.629, 7.919], [7.489, 8.835, 5.349], [7.393, 1.6, 11.664], [4.408, 0.924, 6.329], [1.374, 9.69, 10.839], [1.363, 3.633, 14.956], [7.22, 0.104, 7.406], [4.475, 9.341, 14.915], [5.75, 8.758, 8.222], [9.016, 5.047, 7.444], [2.831, 7.26, 6.388], [2.312, 2.523, 11.397], [5.88, 5.052, 19.871], [1.318, 0.357, 6.325], [1.547, 7.996, 7.115], [1.69, 3.297, 10.084], [4.459, 2.935, 13.315], [1.167, 4.745, 10.642], [7.268, 7.373, 6.03], [4.265, 6.544, 6.712], [7.11, 10.261, 13.94], [5.257, 3.793, 6.723], [1.049, 0.831, 7.862], [6.389, 5.034, 14.79], [5.643, 7.14, 6.069], [7.098, 10.354, 5.794], [6.32, 0.066, 10.024], [1.535, 7.165, 10.685], [0.276, 7.023, 7.398], [0.603, 9.86, 12.29], [5.019, 2.404, 10.39], [0.399, 2.848, 9.25], [8.124, 0.929, 5.132], [9.567, 7.299, 13.141], [5.7, 9.098, 16.007], [0.519, 2.168, 23.212], [0.519, 7.423, 23.21], [5.772, 3.321, 23.633], [2.187, 4.481, 16.083], [9.349, 3.627, 18.542], [9.273, 8.572, 23.635], [9.27, 10.008, 22.106], [9.255, 9.013, 18.15], [0.633, 2.519, 18.272], [2.264, 8.57, 23.636], [7.519, 7.424, 23.215], [7.518, 0.919, 21.625], [4.018, 0.918, 21.623], [2.269, 4.757, 22.113], [5.77, 8.572, 23.642], [9.27, 6.13, 23.583], [5.69, 2.227, 19.39], [9.231, 2.222, 19.955], [0.357, 10.333, 17.797], [5.82, 8.94, 18.246], [2.176, 3.908, 18.113], [7.473, 1.152, 19.448], [7.364, 4.201, 13.74], [7.522, 3.645, 21.818], [4.019, 6.17, 21.628], [0.522, 6.161, 21.63], [1.502, 4.43, 13.538], [0.521, 3.636, 21.821], [4.019, 7.421, 23.214], [5.766, 0.881, 23.58], [2.268, 10.006, 22.105], [10.562, 7.509, 17.66], [0.519, 8.885, 21.812], [2.272, 6.128, 23.584], [5.771, 4.761, 22.109], [2.316, 7.307, 19.444], [4.105, 6.396, 19.474], [7.552, 7.681, 17.872], [5.769, 10.009, 22.111], [9.273, 4.759, 22.112], [7.361, 8.562, 14.964], [6.027, 3.813, 15.832], [9.266, 5.004, 20.034], [3.091, 1.479, 13.11], [3.977, 4.966, 17.913], [2.267, 3.318, 23.641], [5.03, 0.543, 12.183], [4.02, 3.644, 21.824], [4.533, 7.41, 17.718], [2.22, 4.763, 19.925], [4.101, 0.952, 19.47], [3.192, 2.151, 18.043], [9.268, 0.878, 23.579], [4.02, 8.892, 21.826], [0.518, 0.912, 21.627], [7.913, 5.111, 17.897], [7.488, 10.242, 17.988], [7.518, 6.171, 21.631], [7.778, 2.507, 17.908], [7.549, 6.434, 19.55], [9.27, 3.32, 23.638], [5.767, 6.13, 23.583], [9.278, 7.599, 19.773], [7.52, 2.175, 23.208], [0.516, 6.486, 19.447], [7.518, 8.892, 21.824], [2.268, 0.876, 23.577], [4.018, 2.171, 23.209], [0.376, 0.937, 19.528], [2.229, 10.697, 19.948], [9.261, 10.215, 19.909], [8.96, 8.659, 15.972], [10.265, 3.554, 15.238], [3.565, 4.851, 12.594], [9.747, 6.35, 14.423], [3.561, 6.449, 16.057], [4.231, 0.464, 14.706], [6.288, 1.907, 14.23], [3.826, 8.472, 10.261], [6.01, 3.842, 18.03], [9.161, 6.369, 16.522], [2.324, 0.309, 16.65], [2.078, 2.148, 14.82], [4.998, 8.484, 13.633], [5.776, 10.24, 19.953], [3.098, 8.758, 15.538], [0.326, 5.036, 17.927], [4.909, 5.612, 14.297], [6.273, 8.992, 12.065], [5.809, 7.603, 19.824], [9.54, 4.286, 13.376]]}, "notes_on_the_results": {"known_limit": "Where our DFT code holds a lanthanide's 4f shell in the core, it uses pslibrary's PAW files with an added f projector. That projector was set by agreement with VASP, so a repeat in VASP isn't wholly independent. "}, "run_times": ["melt and quench of 2 cells with the learned potential PET-MAD, 64 runs (164 atoms): 2,799 to 5,466 s each on 4 vCPUs (AMD EPYC, Intel Xeon).", "r²SCAN relaxation in our DFT code, 128 runs (164 atoms): 192 to 1,588 s each on 16 vCPUs (AMD EPYC, Intel Xeon).", "HSE06 single point in our DFT code, 4 runs (164 atoms): 889 to 1,066 s each on 16 vCPUs (Intel Xeon)."]}